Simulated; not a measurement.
{"formula": "Y4Ni2Ge4Bi", "space_group": "C2/m", "property": "orbital make-up of the electronic states", "method": {"name": "r²SCAN, with Löwdin's projections of the states", "program": "our DFT code", "known_error": "In our tests on 61 crystals, our DFT code and VASP agreed within 0.05 eV on a centre and 1 point on a share nine times in ten, but another choice of orbitals often changes a share by 10 to 60% of itself, and typically moves a centre by 0.1 eV, or by 0.3 for an early metal's d and 0.7 for a metal's p."}, "notes": ["Our DFT code projects the states on free atoms' orbitals, made orthogonal by Löwdin's method, and our own script averages over energy, so counts and shares are approximate.", "A shell's centre is the mean energy of the middle 80% of its filled states, over all its element's atoms, and its marks are the means around their 10% and 90% points. Its count includes its share of the bonds, so a formally empty shell has one too.", "Energies are from the Fermi level, and states are counted down to −12 eV, or −17 for Y 4d, Ge 4s, Ge 4p, Bi 6s and Bi 6p. A shell may have gaps between its marks, so its centre is a mean and needn't be a level. Weight in a distant band can pull a mark far out, and the centre too.", "Densities of states are of both spins, and are converged to about 5%, except beside narrow peaks and in dips. Those at the Fermi level are averaged over about 0.1 eV, so beside a steep edge they take in its tail.", "The rest of the states lies in shells that aren't named, such as most elements' outer s, or in no orbital, as between the atoms. Most metals' empty p shells aren't projected on, so their neighbours' counts and shares take in part of that weight.", "The d shell of Y is wide enough to take in part of the neighbours' states, so its weight in the filled states and at the Fermi level can be too high.", "These states are calculated without spin–orbit coupling, which would split Bi 6p."], "values": {"filled_shells": {"Y 4d": {"electrons_per_atom": 2.1, "centre_eV": -2.56, "lower_mark_eV": null, "upper_mark_eV": -0.4}, "Ni 3d": {"electrons_per_atom": 8.9, "centre_eV": -1.99, "lower_mark_eV": -3.2, "upper_mark_eV": -0.8}, "Ge 4s": {"electrons_per_atom": 1.4, "centre_eV": -8.92, "lower_mark_eV": -10.4, "upper_mark_eV": -5.3}, "Ge 4p": {"electrons_per_atom": 3.1, "centre_eV": -2.97, "lower_mark_eV": -5.4, "upper_mark_eV": -0.8}, "Bi 6s": {"electrons_per_atom": 1.7, "centre_eV": -11.28, "lower_mark_eV": -12.3, "upper_mark_eV": -4.5}, "Bi 6p": {"electrons_per_atom": 3.3, "centre_eV": -3.3, "lower_mark_eV": -6.1, "upper_mark_eV": -1.3}}, "states_at_the_fermi_level_per_eV_per_atom": 0.35, "mean_states_per_eV_per_atom_in_ranges_from_the_fermi_level": {"−1.5 to 0 eV": 0.66, "−0.3 to 0 eV": 0.52, "0 to 0.3 eV": 0.28, "0 to 1.5 eV": 0.5}, "shares_at_the_fermi_level_percent": {"Y 4d": 41, "Ni 3d": 25, "Ge 4p": 23, "Bi 6p": 4, "Bi 6s": 2, "Ge 4s": 2, "the rest": 5}, "states_at_the_fermi_level_per_eV_per_atom_of_its_element": {"Y 4d": 0.4, "Ni 3d": 0.48, "Ge 4s": 0.015, "Ge 4p": 0.22, "Bi 6s": 0.07, "Bi 6p": 0.14}}, "structure": {"cell": {"a": 15.742, "b": 4.195, "c": 7.219, "beta": 109.38}, "sites": [["Y", "4i", 0.3435, 0, 0.0644], ["Y", "4i", 0.4092, 0, 0.6127], ["Ni", "4i", 0.2177, 0, 0.6215], ["Ge", "4i", 0.0699, 0, 0.6529], ["Ge", "4i", 0.2096, 0, 0.2704], ["Bi", "2a", 0, 0, 0]], "relaxed_in": "r²SCAN", "starting_structure": "a calculated one, made by putting other elements into a structure from the Materials Project or the Crystallography Open Database and relaxing it with the learned potential PET-OMat"}, "ground_state": {"method": "r²SCAN", "program": "our DFT code", "energy_above_hull_meV_per_atom": 66, "magnetic_order": "none"}, "notes_on_the_results": {"notes": ["Part of Y 4d lies far down, among the s bands, which pull its lower mark down to −7.9 eV, so that isn't given as a value.", "Within 1.5 eV of the Fermi level the density of states, per eV and atom and averaged over about 0.1 eV, is highest (1.05) at the lower end of that range. Within 1.5 eV of the Fermi level it is lowest (0.27) at +0.15 eV."]}, "run_times": {"this_property": ["Our DFT code, r²SCAN single point with density of states (11 atoms, 405 k-points, 2,560-point k-mesh for the density of states): 91 s on 16 vCPUs (AMD EPYC)."]}}